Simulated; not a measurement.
{"formula": "Rb3LiTh2Te6", "space_group": "C2/m", "property": "electric field gradients and quadrupole couplings", "method": {"name": "r²SCAN+rVV10", "program": "dft", "known_error": "In our tests on 74 crystals, 83 quadrupole couplings of various elements lay typically 10% from the measured ones, and within 25% four times in five, though small ones can be far off."}, "notes": ["The gradients are for atoms at rest. Vzz is the tensor's principal value of largest size. A coupling is the size of eQVzz/h, for the isotope's tabulated quadrupole moment Q (Stone, IAEA, INDC(NDS)-0833, 2021). A site's number counts its element's sites in the structure's order.", "Spin–orbit coupling is left out, which can move the gradients at and beside Th and Te. In our tests it moved some heavy elements' by next to nothing, and Bi's in Bi₂Se₃ by over half.", "We haven't compared a gradient at Th with measurement, so the known error doesn't cover it.", "The remaining notes are on the crystal's structure and ground state.", "The gap in r²SCAN+rVV10 is typically 20 to 30% too narrow, by our tests.", "With spin–orbit coupling a gap in r²SCAN+rVV10 is usually too narrow, so it needn't be nearer the real one than the gap without."], "structure": {"cell": {"a": 7.954, "b": 13.781, "c": 8.805, "beta": 107.43}, "sites": [["Rb", "2a", 0, 0, 0], ["Rb", "4g", 0, 0.3375, 0], ["Li", "2d", 0, 0.5, 0.5], ["Th", "4h", 0, 0.1671, 0.5], ["Te", "4i", 0.2292, 0, 0.7025], ["Te", "8j", 0.2383, 0.3301, 0.7053]], "relaxed_in": "r²SCAN+rVV10", "starting_structure": "a calculated one from the Alexandria database"}, "values": {"sites": {"Rb1": {"Vzz_1e21_V_per_m2": -3.42, "asymmetry": 0.06, "isotope": "87Rb", "quadrupole_coupling_size_MHz": 11.0, "highest_NQR_line_MHz": 5.52}, "Rb2": {"Vzz_1e21_V_per_m2": -3.26, "asymmetry": 0.07, "isotope": "87Rb", "quadrupole_coupling_size_MHz": 10.5, "highest_NQR_line_MHz": 5.26}, "Li": {"Vzz_1e21_V_per_m2": 0.011, "asymmetry": 0.44, "Vzz_axis": "at 67° to its shortest bond (to Te)", "isotope": "7Li", "quadrupole_coupling_size_MHz": 0.01, "highest_NQR_line_MHz": 0.005}, "Th": {"Vzz_1e21_V_per_m2": 4.28, "asymmetry": 0.1, "isotope": "229Th", "quadrupole_coupling_size_MHz": 322, "highest_NQR_line_MHz": 96.5}, "Te1": {"Vzz_1e21_V_per_m2": -0.91, "asymmetry": 0.47}, "Te2": {"Vzz_1e21_V_per_m2": -1.02, "asymmetry": 0.44}}}, "ground_state": {"method": "r²SCAN+rVV10", "program": "dft", "energy_above_hull_meV_per_atom": 11, "magnetic_order": "none"}, "run_times": {"this_property": ["r²SCAN+rVV10 single point with electric field gradients (12 atoms, 100 k-points): 23 s on 16 vCPUs (Intel Xeon)."]}}